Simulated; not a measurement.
{"formula": "Sc2WMn3", "space_group": "C2/m", "property": "surface energy and work function", "of": {"face": "(2 0 -1)", "terminations": ["Sc, with W at 0.52 Å beneath it as cut", "3 Mn, with Sc at 1.59 Å beneath it as cut"]}, "method": {"name": "r²SCAN on a slab", "program": "dft", "known_error": "In our r²SCAN tests on four faces of Fe and Ni, work functions were 0.25 to 1.0 eV too low, and Fe's mean surface energy matched measurement; other magnets' are untested."}, "notes": ["The slab was started in the crystal's magnetic order, and no other was tried at the face.", "The surface stress is rough: in our test on one face of a metal, it went from 0.8 to 1.9 N/m with the mesh and the thickness.", "The moments are sizes, for each element's outermost atoms, however deep those lie. Each is within a sphere whose radius is about 0.4 of its atom's shortest bond, so a change in that bond at the face changes the value by that alone.", "The cut breaks 37.9 Sc–Mn (2.95 to 3.15 Å), 12.6 W–Mn (2.57 to 2.64 Å) and 4.2 Sc–Sc (3.19 Å) bonds per nm², for the two new faces together.", "The slab's two sides differ, so its energy and stress are their means, and any pair of numbers is in the order of the terminations.", "The slab is bare and stoichiometric. A learned potential (PET-OMat) chose its cut and starting positions, from which r²SCAN relaxed it, with its middle held. A reconstruction may have been missed, and no other thickness was tried.", "The values leave out spin–orbit coupling.", "The remaining notes are on the crystal's structure and ground state.", "r²SCAN can give a metal moments that are too large, or that the real one lacks, and can choose the wrong order.", "r²SCAN's large moments on Mn made several metals' volumes over 5% too large in our tests."], "caution": "The crystal's structure or ground state is in some doubt; see the notes after the results.", "values": {"mean_surface_energy_J_per_m2": 1.87, "work_function_eV": [3.48, 4.2], "mean_tensile_surface_stress_averaged_over_directions_N_per_m": 0.2, "outer_atoms_move_out_from_slab_middle_A": [{"Sc": -0.1}, {"Mn": -0.01}], "moment_within_spheres_of_topmost_atoms_μB": [{"W": 0.2, "Mn": 2.65}, {"W": 0.42, "Mn": 3.69}], "their_moment_within_spheres_in_the_crystal_μB": [{"W": 0.44, "Mn": 3.08}, {"W": 0.44, "Mn": 3.08}]}, "structure": {"cell": {"a": 9.075, "b": 5.211, "c": 5.137, "beta": 124.13}, "sites": [["Sc", "4i", 0.3746, 0, 0.6264], ["W", "2a", 0, 0, 0], ["Mn", "2c", 0, 0, 0.5], ["Mn", "4e", 0.25, 0.25, 0]], "relaxed_in": "r²SCAN", "starting_structure": "a calculated one from the Alexandria database", "slab": {"atoms": 36, "thickness_A": 12.7, "surface_cell": {"a": 5.21, "b": 9.13, "gamma": 90.0}}}, "ground_state": {"method": "r²SCAN", "program": "dft", "energy_above_hull_meV_per_atom": 110, "magnetic_order": "antiferromagnetic"}, "notes_on_the_results": {"notes": ["Another cut of this face gives 2.16 J/m².", "The remaining notes are on the crystal's structure and ground state.", "A non-collinear magnetic order, of which none was calculated, is likely to be lower.", "In its magnetic order, a distortion shifts atoms by up to 0.06 Å, which is averaged out in the structure that is given."]}, "run_times": {"this_property": ["The learned potential PET-OMat, first guess at the structure, which DFT may not use (12 atoms): 11 s on 4 vCPUs (AMD EPYC).", "The learned potential PET-OMat, screening and relaxations of candidate slabs, 3 runs (at most 96 atoms): from 70 s (1 face) to 4.7 min (12 faces) on 16 vCPUs, summing to 7.0 min.", "r²SCAN relaxation in a fixed cell, 6 runs (spin-polarised, cell with vacuum): from 3.0 min (36 atoms, 28 k-points, 7 steps) to 13 min (72 atoms, 16 k-points, 7 steps) on 16 vCPUs (Intel Xeon), summing to 49 min.", "r²SCAN single point, 11 runs (spin-polarised): from 31 s (12 atoms, 1,056 k-points) to 18 min (72 atoms, 36 k-points, cell with vacuum) on 16 vCPUs, summing to 63 min.", "Together these used 32 vCPU-hours.", "These runs were for 6 cuts of its faces together."]}}